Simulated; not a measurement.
{"formula": "Hf2V3Ge", "space_group": "P6_3/mmc", "property": "plasma frequency and Fermi velocity", "method": {"name": "r²SCAN", "program": "The DFT code and BoltzTraP2 26.3.1", "known_error": "In our tests on 28 metals, its plasma frequencies missed the measured ones by 13% in the median and were mostly too high, most of all in the magnets Fe and FeSn, at 1.7 and 2.6 times the measured."}, "notes": ["BoltzTraP2 interpolated the bands from 464 irreducible k-points. The sums over the Fermi surface are at 300 K, without spin–orbit coupling, averaged over magnetic domains. The plasma frequency is Drude's, unscreened. All electrons are taken to have one mean free path λ, which isn't calculated. Correlations that make electrons heavier are left out.", "These are the figures of the magnetic order that is given, and can change much with that order.", "The remaining notes are on the crystal's structure and ground state.", "r²SCAN can give a metal moments that are too large, or that the real one lacks, and can choose the wrong order."], "caution": "The crystal's structure or ground state is in some doubt; see the notes after the results.", "structure": {"cell": {"a": 5.242, "c": 8.459}, "sites": [["Hf", "4f", "1/3", "2/3", 0.058], ["V", "6h", 0.8234, 0.6468, 0.25], ["Ge", "2a", 0, 0, 0]], "relaxed_in": "r²SCAN", "starting_structure": "a calculated one from the Materials Project"}, "values": {"plasma_frequency_eV": 1.47, "rms_fermi_velocity_1e5_m_per_s": 1.74, "resistivity_times_mean_free_path_1e-16_ohm_m2": 44.8, "lowest_plasma_frequency_eV": 1.35, "highest_plasma_frequency_eV": 1.68, "resistivity_times_mean_free_path_along_best_axis_1e-16_ohm_m2": 36.1, "resistivity_times_mean_free_path_along_worst_axis_1e-16_ohm_m2": 50.9, "spin_polarisation_of_current_percent": -11}, "ground_state": {"method": "r²SCAN", "program": "dft", "energy_above_hull_meV_per_atom": 41, "magnetic_order": "ferrimagnetic"}, "notes_on_the_results": {"notes": ["The plasma frequency is 1.35 eV in the ab plane and 1.68 along c, with a root mean square of 1.47.", "The resistivity times λ is 50.9 × 10⁻¹⁶ Ω m² in the ab plane and 36.1 along c, with a harmonic mean of 44.8.", "The mean plasma frequency is 0.98 eV for the majority spin and 1.09 eV for the minority spin, which add in squares. In these sums the two spins have 0.28 and 0.18 states per eV and atom, with root-mean-square velocities of 1.48 and 2.09 × 10⁵ m/s. With one relaxation time, the current's spin polarisation is 11%, in favour of the minority spin.", "The remaining notes are on the crystal's structure and ground state.", "In its magnetic order, a distortion strains the crystal by up to 0.4% and shifts atoms by up to 0.03 Å, which is averaged out in the structure that is given."]}, "run_times": {"this_property": ["r²SCAN single point with band energies, 5 runs (12 atoms, 500 k-points, spin-polarised): from 75 s (bands at 464 k-points) to 4.5 min (bands at 320 k-points) on 16 vCPUs, summing to 9.9 min.", "BoltzTraP2, band interpolation and Boltzmann transport, 3 runs (12 atoms): from 5 s (16 bands, 193 irreducible k-points) to 10 s (17 bands, 464 irreducible k-points) on 4 vCPUs, summing to 23 s.", "Together these used 2.7 vCPU-hours."]}}